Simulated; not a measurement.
{"formula": "SrCoGa3", "space_group": "P6_3/mmc", "property": "Bader charges", "method": {"name": "r²SCAN, with Bader's analysis of the density", "program": "our DFT code", "known_error": "In our tests on over 100 crystals, our DFT code's and VASP's mean charges of an element differed by 0.01 e in the median, and by about 0.3 e at most, in perchlorates, where our DFT code's match a calculation with all the electrons."}, "notes": ["Sites are numbered by element in the order of the structure's list, and are given only where an element's atoms differ by 0.05 e or more.", "A Bader charge is not an oxidation state: in a salt it's usually smaller, and in an alloy it also counts how the atoms share the space.", "Our own script averages the atoms' charges, and gives any maximum of the density on a bond between two like atoms of a non-metal or metalloid to those atoms.", "Electrons between the atoms, as in an electride, count as an atom's unless the density has a maximum there.", "The remaining notes are on the crystal's structure and ground state.", "r²SCAN puts the magnetic metals Cr, Fe and Co too low in energy beside many of their compounds, so one that has been made can seem unstable, most of all where that element is among its competing phases."], "caution": "The crystal's structure or ground state is in some doubt; see the notes after the results.", "values": {"mean_charges_e": {"Sr": 1.28, "Co": -0.6, "Ga": -0.23}, "charges_of_unlike_sites_e": {"Ga1": -0.11, "Ga2": -0.35}, "mean_basin_volumes_Å3": {"Sr": 18.3, "Co": 14.8, "Ga": 20.8}}, "structure": {"cell": {"a": 6.45, "c": 10.614}, "sites": [["Sr", "2a", 0, 0, 0], ["Sr", "2c", "1/3", "2/3", 0.25], ["Co", "4f", "1/3", "2/3", 0.6209], ["Ga", "6g", 0.5, 0, 0], ["Ga", "6h", 0.8477, 0.6954, 0.25]], "relaxed_in": "r²SCAN", "starting_structure": "a calculated one from the Alexandria database"}, "ground_state": {"method": "r²SCAN", "program": "our DFT code", "energy_above_hull_meV_per_atom": 96, "magnetic_order": "ferromagnetic", "kind_of_order_is_decided_in_this_method": false}, "notes_on_the_results": {"notes": ["The remaining notes are on the crystal's structure and ground state.", "The magnetic order is undecided, since the lowest states are too close to rank with confidence. DFT often gives a metal weak moments that the real one lacks, so this one's may not be real."]}, "run_times": {"this_property": ["Our DFT code, r²SCAN single point with Bader charges (20 atoms, 320 k-points, spin-polarised): 90 s on 16 vCPUs (Intel Xeon)."]}}